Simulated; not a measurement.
{"formula": "BaGe7N10", "space_group": "Pc", "property": "orbital make-up of the electronic states", "method": {"name": "r²SCAN, with Löwdin's projections of the states", "program": "our DFT code", "known_error": "In our tests on 61 crystals, our DFT code and VASP agreed within 0.05 eV on a centre and 1 point on a share nine times in ten, but another choice of orbitals often changes a share by 10 to 60% of itself, and typically moves a centre by 0.1 eV, or by 0.3 for an early metal's d and 0.7 for a metal's p."}, "notes": ["Our DFT code projects the states on free atoms' orbitals, made orthogonal by Löwdin's method, and our own script averages over energy, so counts and shares are approximate.", "A shell's centre is the mean energy of the middle 80% of its filled states, over all its element's atoms, and its marks are the means around their 10% and 90% points. Its count includes its share of the bonds, so a formally empty shell has one too.", "What a shell has below the lowest energy that is counted, as in the 2s bands of N, O and F, is left out, so its count can be short.", "Energies are from the valence-band top, and states are counted down to −12 eV, or −17 for Ba 5p and Ge 4s. A shell may have gaps between its marks, so its centre is a mean and needn't be a level. Weight in a distant band can pull a mark far out, and the centre too.", "The shares of the highest filled and the lowest empty state are means over any states that are degenerate with them. Those within 0.3 eV can differ, since a flatter band nearby can outweigh that state.", "The empty d shell of Ba is projected on for the shares, and not for the counts.", "The d shell of Ba is wide enough to take in part of the neighbours' states, so its weight in the filled states can be too high.", "These states are calculated without spin–orbit coupling, which would split Ba 5p.", "The remaining notes are on the crystal's structure and ground state.", "The gap in r²SCAN is typically 20 to 30% too narrow, by our tests."], "caution": "Some of these results are doubtful; see the notes after them.", "values": {"filled_shells": {"Ba 5p": {"electrons_per_atom": 6.0, "centre_eV": -11.81, "lower_mark_eV": -11.9, "upper_mark_eV": -11.6}, "Ge 4s": {"electrons_per_atom": 0.8, "centre_eV": -9.91, "lower_mark_eV": -16.2, "upper_mark_eV": -5.2}, "Ge 4p": {"electrons_per_atom": 1.2, "centre_eV": -4.41, "lower_mark_eV": -7.3, "upper_mark_eV": -2.0}, "N 2p": {"electrons_per_atom": 4.4, "centre_eV": -2.94, "lower_mark_eV": -7.4, "upper_mark_eV": -0.5}}, "shares_within_0.3_eV_of_the_valence_band_top_percent": {"N 2p": 92, "Ge 4p": 2, "Ba 5d": 2, "the rest": 4}, "shares_within_0.3_eV_of_the_conduction_band_bottom_percent": {"Ge 4s": 32, "N 2p": 10, "Ge 4p": 2, "Ba 5d": 1, "the rest": 55}, "shares_of_the_highest_filled_state_percent": {"N 2p": 93, "Ba 5d": 2, "Ge 4p": 1, "the rest": 3}, "shares_of_the_lowest_empty_state_percent": {"Ge 4s": 32, "N 2p": 6, "Ge 4p": 1, "Ba 5d": 1, "the rest": 60}}, "structure": {"cell": {"a": 7.249, "b": 7.067, "c": 10.167, "beta": 106.08}, "sites": [["Ba", "2a", 0.0003, 0.0757, 0], ["Ge", "2a", 0.1081, 0.3751, 0.3584], ["Ge", "2a", 0.2908, 0.362, 0.6745], ["Ge", "2a", 0.4154, 0.031, 0.3413], ["Ge", "2a", 0.4735, 0.37, 0.9805], ["Ge", "2a", 0.609, 0.0294, 0.6525], ["Ge", "2a", 0.6627, 0.3805, 0.2844], ["Ge", "2a", 0.849, 0.3922, 0.5951], ["N", "2a", 0.07, 0.3876, 0.5349], ["N", "2a", 0.1936, 0.1448, 0.332], ["N", "2a", 0.25, 0.4097, 0.844], ["N", "2a", 0.3866, 0.1245, 0.6882], ["N", "2a", 0.4596, 0.4621, 0.145], ["N", "2a", 0.5186, 0.1159, 0.9954], ["N", "2a", 0.6434, 0.1266, 0.3077], ["N", "2a", 0.6751, 0.498, 0.9444], ["N", "2a", 0.821, 0.158, 0.6555], ["N", "2a", 0.8787, 0.4156, 0.2258]], "relaxed_in": "r²SCAN", "starting_structure": "a calculated one from the Materials Project"}, "ground_state": {"method": "r²SCAN", "program": "our DFT code", "energy_above_hull_meV_per_atom": 29, "magnetic_order": "none"}, "notes_on_the_results": {"notes": ["The highest energy at which Ba 5p holds most of the states is −11.58 eV, and the next band begins 1.75 eV above that.", "The rest of the states lies in shells that aren't named, such as most elements' outer s, or in no orbital, as between the atoms. At the conduction-band bottom it is so large that the named shells are a poor description. Most metals' empty p shells aren't projected on, so their neighbours' counts and shares take in part of that weight."]}, "run_times": {"this_property": ["Our DFT code, r²SCAN single point with density of states, 2 runs (36 atoms, 48 k-points, 384-point k-mesh for the density of states): 3.4 to 3.6 min each on 16 vCPUs (AMD EPYC).", "Of these, the runs added for the analysis of the shells (methods run: r²SCAN) used 58 vCPU-minutes.", "Of these, the runs added for the analysis of the band edges (methods run: r²SCAN) used 54 vCPU-minutes.", "A calculation may also rest on runs that weren't added for it."]}}